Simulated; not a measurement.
{"step": "Ta(CH3)(NH2)Cl2* → Ta(CH3)(NH)Cl2* + H*", "face": "ε-TaN(10-11)", "about": "Part of a network of reactions for the thermal atomic layer deposition of TaN on itself. The slab was cut from the crystal at rev-vdW-DF2's lattice (a = 5.210, c = 2.913 Å), and is 9.2 Å thick, with its lowest 58% of atoms held and N outermost. In rev-vdW-DF2 it had the lowest surface energy of 12 endings with the film's own formula, of 4 low-index faces that aren't polar, each in its smallest cell. In rev-vdW-DF2's tests of this slab with Cl, CO and an adatom, a finer k-mesh than the energies' moved an energy of adsorption by up to 0.02 eV (0.7%), a wider cell (where the site was the same) by 0.006 eV (0.3%), and more held layers by 0.03 eV (1.1%), where the percentages are of those energies' mean size. Vibrations are taken on a rigid slab, so by the reduced mass the stretch of a bond to one of its N, other than H's, can be a quarter or more too low. The film is taken to be this form of the crystal, though it may grow in another, or be amorphous.", "method": "Plane-wave PAW DFT in our DFT code. rev-vdW-DF2 made the structures and vibrations, from starts that learned potentials proposed, and r²SCAN+rVV10, optB88-vdW and RPBE are single points on those structures. optB88-vdW is close kin to rev-vdW-DF2, so their agreement shows little, and RPBE has no dispersion, so it binds large fragments too weakly. A star marks what is adsorbed. Each fragment is alone in its cell on a clean face, where a film that grows is crowded and rough. Energies are electronic, with no zero-point energy unless they say so. The slab is Ta48N48, with its lowest 56 atoms held, in a cell of 1.12 nm² by 27.5 Å, with a dipole correction. Its k-mesh is 2×2 shifted for structures and 3×3 shifted for energies, which are extrapolated from a Gaussian smearing of 0.2 eV. Each energy had a search for lower electronic states. rev-vdW-DF2's also tested for a magnet, and the other methods have spin only where it found one. Wavenumbers are with the slab held still, so by the reduced mass the stretch of a bond to one of its atoms is too low, by up to about half where that atom is much the lighter. Reactants and products are each at their lowest found, and apart, from runs that aren't among those timed here. Atoms count as bonded within 1.22 times the sum of their covalent radii plus 0.1 Å, and hollows of different stacking aren't told apart.", "search": "The learned potential PET-MAD began 18 scans and 40 guesses with the bonds half made, and refined the lowest, which it also tried at 24 other places. Another learned potential climbed from 32 copies of the lowest tops. DFT tried 4 of the lowest paths, and a lower one may exist. Moves between sites and conformers are taken to be faster than the step. One calculator jumped between all these structures, which is the likely cause of any warning on its trajectory's energy.", "known_errors": ["Against 15 barriers of small molecules on Ru, Rh, Ir and NiAl, derived from measurements (three are those of functionals that match molecular beams, one of them RPBE), the mean absolute error was 0.41 eV (46% of the mean size) in rev-vdW-DF2, 0.50 (55%) in r²SCAN+rVV10, 0.35 (39%) in optB88-vdW and 0.16 (18%) in RPBE. On average rev-vdW-DF2 put the 7 from the gas 0.56 eV (77%) too low, the 5 splittings on the surface 0.29 eV (31%) too low and the 3 recombinations 0.28 eV (22%) too high. In rev-vdW-DF2, 29 differences between them of over 0.2 eV (0.87 on average) were 58% off, and 86% had the right sign. So rev-vdW-DF2 missed our pass mark (0.2 eV and 25%, with differences under 50% off and 85% right in sign). RPBE met it. Trends between faces are barely tested. No measured case had a halogen, a precursor or a large ligand, or was on Mo or a silicide.", "In all 26 whole reactions that were checked against tabulated enthalpies (of metal halides, carbonyls and RuO₄), all four methods put the way from the gaseous precursor to the film too far uphill, by a mean 1.6 to 1.9 eV a molecule (47% to 57% of the mean size). Their spread doesn't show this error, and how it's shared among the steps is unknown.", "A random 162 steps were searched again on PET-MAD alone, about three times as hard and from another seed. In rev-vdW-DF2 its top was over 0.1 eV lower (about 14% of a typical barrier) in 24, and that much higher in 11. Only 10 of the lower ones were converged saddles that lead to the products, and those were at most 0.5 eV lower.", "As a test of the program alone, VASP made r²SCAN+rVV10 single points on the same structures for 1099 steps of smaller fragments without spin. Its barriers differed from our DFT code's by a mean 0.004 eV (0.6% of their mean size), and by at most 0.03."], "outcome": "The top is a saddle that was converged on DFT's forces, with a negative curvature along its mode. DFT relaxations from its two sides gave the structures before and after it. Those could stop at 0.05 eV/Å, so either may be a shelf and no true minimum.", "top_above_the_reactants_eV": {"rev-vdW-DF2": 0.97, "r²SCAN+rVV10": 1.06, "optB88-vdW": 1.05, "RPBE": 1.04, "range": "0.09 eV, 9% of their mean size (0.09 eV without RPBE)"}, "reaction_energy_eV": {"rev-vdW-DF2": -1.24, "r²SCAN+rVV10": -1.32, "optB88-vdW": -1.34, "RPBE": -1.46, "range": "0.22 eV, 16% of their mean size (0.10 eV without RPBE)", "signs": "agree"}, "rates": {"about": "By transition-state theory, at kT/h over the highest in free energy of the top and the two sides, with no tunnelling, diffusion or count of equivalent paths. Where two fragments meet, a constant is per site, and is to be multiplied by both coverages. The adsorbate's atoms vibrate harmonically on a rigid slab, with imaginary modes and those under 50 cm⁻¹ raised to that, which understates the entropy of what is loosely bound.", "°C": [200, 300, 400], "forward": {"rev-vdW-DF2_zero_point_change_to_the_top_eV": -0.14, "rev-vdW-DF2_prefactor_over_the_top_at_300_°C_per_s": "4.5e+12", "log10_rate_constant_per_s": {"rev-vdW-DF2": [3.8, 5.4, 6.5], "r²SCAN+rVV10": [2.9, 4.6, 5.8], "optB88-vdW": [2.9, 4.7, 5.9], "RPBE": [3.1, 4.8, 6.0], "range": [0.9, 0.8, 0.7], "range_without_RPBE": [0.9, 0.8, 0.7]}}, "backward": {"rev-vdW-DF2_zero_point_change_to_the_top_eV": -0.05, "rev-vdW-DF2_prefactor_over_the_top_at_300_°C_per_s": "3.5e+12", "log10_rate_constant_per_s": {"rev-vdW-DF2": [-10.5, -6.5, -3.6], "r²SCAN+rVV10": [-12.3, -7.9, -4.8], "optB88-vdW": [-12.5, -8.1, -5.0], "RPBE": [-13.7, -9.1, -5.8], "range": [3.2, 2.6, 2.2], "range_without_RPBE": [2.0, 1.6, 1.4]}}}, "in_rev-vdW-DF2": {"apart": {"Ta(CH3)(NH2)Cl2*": "Ta to 2 N and 4 Ta; C to 1 Ta; H to 1 Ta; Cl to 1 Ta; N to 2 Ta", "Ta(CH3)(NH)Cl2*": "Ta to 1 N and 4 Ta; Cl to 1 Ta; N to 2 Ta", "H*": "H to 2 Ta"}, "along_the_path": {"before": {"eV_against_the_top_on_the_structures_mesh": -0.78, "parting_N8–H10_Å": 1.03, "bonded": "Ta to 2 N and 3 Ta; C to 1 Ta; H to 1 Ta; Cl to 1 Ta; N to 2 Ta"}, "top": {"eV_against_the_top_on_the_structures_mesh": 0.0, "parting_N8–H10_Å": 1.39, "bonded": "Ta to 2 N and 4 Ta; C to 1 Ta; H to 1 Ta; Cl to 1 Ta; N to 2 Ta; H to 1 N and 1 Ta"}, "after": {"eV_against_the_top_on_the_structures_mesh": -1.03, "parting_N8–H10_Å": 3.02, "bonded": "Ta to 2 N and 4 Ta; C to 1 Ta; H to 1 Ta; Cl to 1 Ta; N to 2 Ta; H to 1 N"}}, "at_the_top": {"bonds_to_the_slab_Å": {"Ta1–N(s)": [1.98, 2.17], "Ta1–Ta(s)": [2.84, 3.03, 3.06, 3.6], "C2–Ta(s)": [2.29], "H5–Ta(s)": [2.26], "Cl6–Ta(s)": [2.55], "N8–Ta(s)": [2.26, 2.27], "H10–N(s)": [1.31], "H10–Ta(s)": [2.08]}, "own_bonds_Å": {"Ta1–C2": 2.37, "Ta1–Cl6": 2.67, "Ta1–Cl7": 2.38, "Ta1–N8": 2.25}, "bader_charge_e": -0.36, "bader_charges_e": {"Ta1": 2.0, "C2": -0.62, "Cl6": -0.62, "Cl7": -0.62, "N8": -1.43}, "work_function_eV": {"clean": 4.28, "with_it": 4.78}, "d_band_centre_of_the_bonded_atoms_when_clean_eV": 0.92, "largest_move_of_a_slab_atom_Å": 0.17, "wavenumbers_cm-1": "1498i 54 89 104 133 136 160 190 193 245 273 319 351 386 411 449 504 533 614 717 905 1200 1212 1325 1370 1408 2777 2946 3012 3290", "structure_Å": "Ta1 0.00 0.00 1.11; C2 2.23 0.38 1.82; H3 1.76 -0.08 2.72; H4 2.57 1.38 2.12; H5 3.12 -0.28 1.70; Cl6 0.80 -2.46 1.77; Cl7 -0.74 0.23 3.36; N8 -1.67 1.45 0.71; H9 -2.32 1.18 1.47; H10 -1.20 2.75 0.76; Ta(s) -1.55 0.32 -1.25; Ta(s) 0.49 2.93 -0.91; Ta(s) 0.51 -2.36 -0.76; N(s) 0.51 0.90 -0.80; Ta(s) 2.59 0.26 -0.44; N(s) -1.11 -1.28 0.10; Ta(s) -2.81 2.96 -0.55; N(s) -1.02 3.85 0.07"}}, "run_times": ["a search for a fragment's poses with the learned potential PET-MAD (106 atoms): 1,397 s on 16 vCPUs (Intel Xeon).", "a search for a step's saddles with the learned potential PET-MAD (106 atoms): 967 s on 16 vCPUs (Intel Xeon).", "rev-vdW-DF2 search for a saddle and its ends in our DFT code, with the learned potential PET-MAD choosing the steps, 2 runs (106 atoms): 844 to 2,168 s each on 16 vCPUs (AMD EPYC).", "rev-vdW-DF2 relaxation of a slab in our DFT code (96 atoms): 72 s on 16 vCPUs (AMD EPYC).", "rev-vdW-DF2 single point on a slab in our DFT code, with a search for lower electronic states, 2 runs (96 atoms): 88 to 674 s each on 16 vCPUs (AMD EPYC, Intel Xeon).", "r²SCAN+rVV10 single point on a slab in our DFT code, with a search for lower electronic states, 2 runs (96 to 106 atoms): 280 to 641 s each on 16 vCPUs (AMD EPYC, Intel Xeon).", "optB88-vdW single point on a slab in our DFT code, with a search for lower electronic states, 2 runs (96 to 106 atoms): 123 to 127 s each on 16 vCPUs (AMD EPYC, Intel Xeon).", "RPBE single point on a slab in our DFT code, with a search for lower electronic states, 2 runs (96 to 106 atoms): 101 to 103 s each on 16 vCPUs (AMD EPYC, Intel Xeon).", "searches for saddles and their ends with a learned potential, and not DFT (106 atoms): 33 s on one shared H100.", "a run of our DFT code that needed more memory (106 atoms): 2,206 s on 16 vCPUs (Intel Xeon).", "rev-vdW-DF2 single point on a slab in our DFT code, with a search for lower electronic states (106 atoms): 397 s on 32 vCPUs (AMD EPYC).", "rev-vdW-DF2 force constants of an adsorbate by finite differences in our DFT code, 2 runs (106 atoms): 1,022 to 1,054 s each on 16 vCPUs (AMD EPYC, Intel Xeon)."]}